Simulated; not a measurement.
{"formula": "TcO3F", "space_group": "P2_1/c", "property": "lattice thermal conductivity", "of": {"temperature_K": 300}, "method": {"name": "the phonons' Boltzmann equation with three-phonon, four-phonon and isotope scattering, and wave-like tunnelling between branches, on forces from r²SCAN+rVV10", "program": "The DFT code, and phono3py 4.13, with our own scripts for the force constants, the four-phonon rates and the isotopes' scattering", "known_error": "In our test of r²SCAN+rVV10 near 300 K on 14 crystals of layers or chains, and none of molecules, it was typically a factor of 1.4 from the measured value, and mostly too high. Our first tests had four-phonon rates from the quartic constants alone. With this record's method, on r²SCAN's or r²SCAN+rVV10's forces from the DFT code, 68 crystals' conductivities near 300 K lay a median of 12% above their measured values, and missed them by a factor of 1.3 on average. Most of those have no molecular ion."}, "notes": ["The conductivity is a mean over directions, for the perfect lattice as it is at 0 K, whether or not that survives to this temperature.", "The force constants were fitted to the forces in 70 randomly displaced supercells, with Born charges found by perturbation theory with r²SCAN.", "Across weak bonds the value is the least sure: in three layered crystals, other random supercells moved it by 11 to 24%, and the ratio of the best direction to the worst by up to 37%.", "The strongest bonds set the cubic forces' share, which says little of a loosely held atom.", "The carriers' medians are weighted by the heat that each mode carries, and that of the free path needn't be the product of the other two. These medians follow whichever modes still carry the heat, so more scattering can raise them.", "Branches are counted from the lowest at each wavevector.", "The phonons' mesh has 315 wavevectors, and a listed mode's share of the heat is that of all its equivalent wavevectors together. The modes nearest Γ also stand for the longer waves that the mesh misses, so their shares, and those of the lowest frequencies, depend on the mesh.", "Tunnelling between branches is in the conductivity, and is left out of the shares of the heat and of the medians.", "An element's sites are numbered in the order in which the structure lists them.", "Tc is taken as one isotope, and the defects that radioactive decay leaves in a real crystal, which lower its conductivity, are left out.", "Wavevectors q are in the reciprocal axes of the conventional cell.", "The remaining notes are on the crystal's structure and ground state.", "The gap in r²SCAN+rVV10 is typically 20 to 30% too narrow, by our tests."], "structure": {"cell": {"a": 5.683, "b": 4.994, "c": 9.182, "beta": 93.9}, "sites": [["Tc", "4e", 0.1785, 0.0761, 0.3603], ["O", "4e", 0.0408, 0.215, 0.2049], ["O", "4e", 0.2923, 0.1607, 0.9512], ["O", "4e", 0.4092, 0.5928, 0.8053], ["F", "4e", 0.1579, 0.6388, 0.0455]], "relaxed_in": "r²SCAN+rVV10", "starting_structure": "a measured one from the Crystallography Open Database"}, "values": {"conductivity_W_per_m_K": 1.7, "conductivity_by_axis_W_per_m_K": {"a": 1.1, "b": 2.0, "c": 2.1}, "isotopically_pure_conductivity_W_per_m_K": 1.8, "conductivity_in_100_nm_grains_W_per_m_K": 1.5, "conductivity_by_axis_within_one_100_nm_grain_W_per_m_K": {"a": 0.97, "b": 1.7, "c": 1.8}, "frequency_below_which_heat_is_carried_in_100_nm_grains_cm-1": {"50%": 50, "90%": 252}, "percent_of_heat_by_the_lowest_three_branches_in_100_nm_grains": 58, "lattice_thermal_diffusivity_mm2_per_s": 0.75, "isochoric_heat_capacity_MJ_per_m3_K": 2.32, "heat_carriers": {"median_free_path_nm": 9.6, "median_speed_km_per_s": 1.8, "median_lifetime_ps": 5.4, "percent_of_heat_capacity_that_carries_half_the_heat": 1.7}, "frequency_below_which_heat_is_carried_cm-1": {"50%": 45, "90%": 226}, "percent_of_heat_by_frequency_cm-1": {"0 to 50": 56, "50 to 100": 21, "100 to 150": 6, "150 to 200": 5, "200 to 250": 3, "250 to 300": 2, "300 to 350": 0, "350 to 400": 2, "400 to 450": 1, "over 450": 5}, "percent_of_heat_by_branch": {"1": 21, "2": 19, "3": 24, "4": 5, "5": 5, "6": 2, "7 to 60": 24}, "modes_that_carry_the_most_heat": [{"branch": 3, "at": "q = (0, 0, 1/5)", "equivalent_wavevectors": 2, "frequency_cm-1": 31, "speed_km_per_s": 4.2, "lifetime_ps": 21, "percent_of_heat": 4.1}, {"branch": 3, "at": "q = (0, 1/9, 0)", "equivalent_wavevectors": 2, "frequency_cm-1": 22, "speed_km_per_s": 3.0, "lifetime_ps": 24, "percent_of_heat": 2.5}, {"branch": 3, "at": "q = (0, 1/9, 1/5)", "equivalent_wavevectors": 4, "frequency_cm-1": 37, "speed_km_per_s": 3.5, "lifetime_ps": 9.7, "percent_of_heat": 2.4}, {"branch": 3, "at": "q = (1/7, 1/9, 0)", "equivalent_wavevectors": 4, "frequency_cm-1": 35, "speed_km_per_s": 2.8, "lifetime_ps": 9.0, "percent_of_heat": 1.5}, {"branch": 2, "at": "q = (0, 1/9, 0)", "equivalent_wavevectors": 2, "frequency_cm-1": 17, "speed_km_per_s": 2.3, "lifetime_ps": 23, "percent_of_heat": 1.4}, {"branch": 2, "at": "q = (0, 1/9, 1/5)", "equivalent_wavevectors": 4, "frequency_cm-1": 24, "speed_km_per_s": 2.4, "lifetime_ps": 12, "percent_of_heat": 1.4}, {"branch": 1, "at": "q = (0, 1/9, 1/5)", "equivalent_wavevectors": 4, "frequency_cm-1": 20, "speed_km_per_s": 2.1, "lifetime_ps": 16, "percent_of_heat": 1.4}, {"branch": 3, "at": "q = (1/7, 0, 0)", "equivalent_wavevectors": 2, "frequency_cm-1": 24, "speed_km_per_s": 2.7, "lifetime_ps": 12, "percent_of_heat": 1.2}], "heat_capacity_weighted_anharmonic_linewidth_percent_of_frequency": 2.6, "cubic_forces_at_classical_thermal_displacements_percent_of_harmonic": 13, "four_phonon_percent_of_heat_carrying_phonons_scattering": 14, "tunnelling_percent_of_conductivity": 11}, "ground_state": {"method": "r²SCAN+rVV10", "program": "dft", "energy_above_hull_meV_per_atom": 0, "magnetic_order": "none"}, "notes_on_the_results": {"notes": ["The isotopes' scattering is by Tamura's formula, with each atom's density of modes from our own sum over 16,666 wavevectors, in place of phono3py's widths.", "The four-phonon rates are our own sum of the golden rule. Beside the quartic constants, their amplitude has the cubic ones in second order, which cancel much of the quartic term where stiff bonds swing.", "Resonances, which the three-phonon rates already count, are subtracted from the four-phonon ones, and a rate that then falls below zero is set to zero.", "The conductivity would be 16% higher without four-phonon scattering, and 1% lower in the relaxation-time approximation.", "Our own correction for the longest sound waves, which phono3py's mesh samples poorly, gives 11% of the conductivity.", "The grains' walls are taken to scatter every phonon. The conductivity in grains includes 0.19 W/(m K) of tunnelling, which was calculated again with the walls' scattering added to the modes' widths. The values by axis within one grain include tunnelling.", "Tunnelling isn't calculated again for the mean values without four-phonon scattering and with one isotope of each element, but is held at 0.19 W/(m K).", "By the fitted force constants, the lowest optical mode at Γ is 49 cm⁻¹, moving the atoms mostly along b, with 51% of its kinetic energy on Tc and 47% on O (22% on O3 and 15% on O2); and the lowest mode of the waves that double the cell, at q = (0, 0, 1/2), is 33 cm⁻¹, moving the atoms mostly along b, with 61% of its kinetic energy on Tc and 31% on O (11% on O3 and 11% on O2). Under 40 cm⁻¹ the fit can be off by tens of cm⁻¹, and can hide a weak instability. A mode can be low because its atoms are heavy, so these shares needn't show which atom is held most loosely.", "A separate calculation of its harmonic spectrum, by frozen waves, found no imaginary mode at its own wavevectors."]}, "run_times": {"this_property": ["Drawing of randomly displaced supercells: 3 s on 4 vCPUs (AMD EPYC).", "r²SCAN+rVV10 single point, 74 runs: from 6 s (60 atoms, 2×2×2 k-mesh) to 19 s (100 atoms, 2×2×2 k-mesh) on 16 vCPUs (AMD EPYC), summing to 15 min.", "r²SCAN DFPT permittivity and Born charges with their ground state (20 atoms, 60 k-points, further k-points of its own for the field's response): 14 s on 16 vCPUs (AMD EPYC).", "phono3py and our own script, phonon Boltzmann transport with three-phonon scattering and randomly sampled four-phonon processes, after a fit of force constants to given forces (20 atoms, 315 three-phonon q-points): 11 min on 16 vCPUs (AMD EPYC).", "Together these used 7.2 vCPU-hours."]}}